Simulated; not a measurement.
{"property": "binding energies and charge levels of a defect pair", "host": "zinc-blende GaAs", "formula": "GaAs", "space_group": "F-43m", "defect": "N on a site of As next to an interstitial Li", "symbol": "N_As–Li_i", "method": "The defects' values and the gaps are calculated by DFT, and not measured. The main ones are the hybrid HSE06's, with r²SCAN's beside them where those were obtained. The program is the DFT code, a plane-wave PAW code, at 420 eV, with one mean-value k-point in each supercell. In every functional the cell is held at r²SCAN's lattice, and the host's sites and the distances between them are r²SCAN's. At each charge r²SCAN relaxed many starts in the small cell (sites, bonds made or broken, spins and random moves), and the best of those in the main cell. HSE06 then relaxed the best few at the charges that might be stable, with further starts where a carrier might settle on one atom. In the main cell the lowest states' energies add r²SCAN's change from that k-point to a 2×2×2 mesh. Charged cells have Kumagai and Oba's correction (Phys. Rev. B 89, 195205), by our own code, with the static permittivity. Band edges are the perfect crystal's in the same functional, a hybrid's from a coarse mesh plus r²SCAN's change to a fine one, and they aren't shifted to the measured gap. As a check of the size, r²SCAN's lowest structures were relaxed again in the large cell. There is no spin–orbit coupling, dispersion term or vibrational energy. Each run's spin is collinear and fixed. Open shells with no net spin were tried only on dangling bonds in a covalent crystal, or where some moments had turned over by themselves. Holes on separate anions were mostly tried only with parallel spins, so their net spin is undecided.", "known_error": "Against 60 measured levels of pairs, most of them in Si and none a deep one in an oxide, this method's HSE06 missed by 0.09 eV on average and by at most 0.42, so close levels or spins may be in the wrong order, and 14 of the 60 came out metastable or at or beyond a band's edge. Against 18 measured binding energies HSE06 missed by 0.21 eV on average and by at most 0.74, nearly always binding too strongly. Other functionals' values weren't checked against measurements. Levels in wide-gap oxides and nitrides are probably less sure, since they move with the share of exact exchange. The large cell moved about 95% of r²SCAN's levels and bindings by 0.09 eV or less, though it tends to move a layered host's further. Searching 61 defects again, with three times the random moves, found a lower state in HSE06 for 5 of them, by 0.2 to 0.5 eV, and at 7 of 183 stable charges.", "definitions": "The two parts are nearest neighbours of their kinds of site, and an interstitial lies beside its partner or on an atom beside it. A binding energy is the separate parts' energy less the pair's, so it's positive where they attract. At a fixed charge the parts share it in the cheapest way that their counted states allow, which may leave a hole (h⁺) or an electron (e⁻) to the crystal. At a given Fermi level each has its own stable charge, and electrons come and go at that level. A neutral defect is the lowest of its neutral state and its charged ones with their carriers given to the crystal, at the band's edge or self-trapped. Each charge has the lowest sites, shape and spin that were found for it, so a level may join states on unlike sites. Levels are thermodynamic. Stable charges, structures and unlabelled values are HSE06's. A level at or just beyond an edge is of a localised state, and may lie inside the real gap, above all where HSE06's is too narrow. Another functional's values are for the same charges, from its own valence band, and may lie outside its own gap. They're left out where no such state was obtained in it, or its lowest isn't counted. A state isn't counted if a carrier has over 30% of its weight spread on the far half of the atoms, so shallow, hydrogen-like levels are missing, and such a donor or acceptor shows as charged across the gap. Nor is one in which the host breaks down at an extreme charge, by joining its anions with more holes than the parts bring or by further atoms leaving their sites, though most that have a milder charge's shape do count, as do most pairs with v_O at +2. Such states weren't searched in full. A state's energy is its cell's less the perfect cell's, with its electrons exchanged at the valence band's top and no reservoir for its atoms. Its nearest atoms are in Å from its middle. An atom's moment is the spin in its share of the cell, which can be a neighbour's dangling bond's. A small v is a vacancy.", "notes_with_values_in_HSE06_unless_they_name_another_method": ["Some of these results are doubtful; see the notes after them."], "band_gap_eV": {"HSE06": 1.35, "r2SCAN": 0.96}, "binding_energies": {"at_fixed_charge": [{"reaction": "N_As(0) + Li_i(+1) → N_As–Li_i(+1)", "binding_eV": {"HSE06": -0.22, "r2SCAN": -0.2, "r2SCAN_in_the_large_cell": -0.21}}, {"reaction": "N_As(0) + Li_i(+1) + 2 e⁻ → N_As–Li_i(-1)", "binding_eV": {"HSE06": 0.1}}], "by_fermi_level_in_HSE06": [{"fermi_level": "the valence band's top", "reaction": "N_As(0) + Li_i(+1) → N_As–Li_i(+1)", "binding_eV": {"HSE06": -0.22}}, {"fermi_level": "mid-gap", "reaction": "N_As(0) + Li_i(+1) → N_As–Li_i(+1)", "binding_eV": {"HSE06": -0.22}}, {"fermi_level": "the conduction band's bottom", "reaction": "N_As(0) + Li_i(+1) + 2 e⁻ → N_As–Li_i(-1)", "binding_eV": {"HSE06": 0.1}}], "between_neutral_defects_in_HSE06": {"binding_eV": {"HSE06": -0.22}, "with_their_carriers_in_the_crystal": ["N_As–Li_i(+1)", "Li_i(+1)"]}}, "stable_charges_in_HSE06": [1, -1], "charge_transition_levels": [{"transition": "(+1/-1)", "above_valence_band_eV": {"HSE06": 1.19, "r2SCAN": 0.95, "r2SCAN_in_the_large_cell": 0.95}, "below_conduction_band_in_HSE06_eV": 0.16}], "levels_of_metastable_charges_between": [{"transition": "(0/-1)", "above_valence_band_eV": {"HSE06": 1.03, "r2SCAN": 0.85}, "below_conduction_band_in_HSE06_eV": 0.32}], "parts_alone": {"N_As": {"stable_charges_in_HSE06": [0], "charge_transition_levels": []}, "Li_i": {"stable_charges_in_HSE06": [1], "charge_transition_levels": []}}, "states": [{"method": "HSE06, with r²SCAN's change to the finer mesh in its energy", "charge": 1, "stable_for_fermi_levels_eV": [0.0, 1.19], "net_spin_μB": 0, "structure": "One Li lies between the sites, with 1 N at 2.19 Å, 3 As at 2.48 Å and 6 Ga at 2.64 to 2.95 Å. One N lies on a 4-fold site of As, with 4 Ga at 2.12 to 2.13 Å and 1 Li at 2.19 Å. Those two atoms are 2.19 Å apart.", "energy_eV": {"HSE06": 4269.298}, "of_which_Kumagai_Oba_correction_eV": 0.058, "nearest_atoms": ["Li -0.63 0.63 -0.63", "N 0.63 -0.63 0.63", "Ga 1.85 -1.85 1.85", "Ga -0.52 -2.00 -0.52", "Ga 2.00 0.52 -0.52", "Ga -0.52 0.52 2.00", "As -2.10 -0.72 -2.10", "As 0.72 2.10 -2.10", "As -2.10 2.10 0.72", "Ga -0.73 0.73 -3.58", "Ga -3.58 0.73 -0.73", "Ga -0.73 3.58 -0.73"], "next_state_found": {"method": "HSE06, with r²SCAN's change to the finer mesh in its energy", "higher_by_eV": {"HSE06": 0.12}, "net_spin_μB": 0, "structure": "One N lies on a 4-fold site of As, with 4 Ga at 2.07 to 2.08 Å. One Li lies between the sites, with 4 Ga at 2.49 to 2.64 Å, 5 As at 2.60 to 2.76 Å and 1 N at 3.10 Å. Those two atoms are 3.10 Å apart."}}, {"method": "HSE06, with r²SCAN's change to the finer mesh in its energy", "charge": 0, "stable_for_fermi_levels_eV": null, "net_spin_μB": 1, "structure": "One Li lies between the sites, with 1 N at 2.17 Å, 3 As at 2.49 Å and 6 Ga at 2.63 to 2.96 Å. One N lies on a 4-fold site of As, with 4 Ga at 2.09 to 2.12 Å and 1 Li at 2.17 Å. Those two atoms are 2.17 Å apart. No atom near it has a moment of 0.1 μB.", "energy_eV": {"HSE06": 4270.65}, "of_which_Kumagai_Oba_correction_eV": 0}, {"method": "HSE06, with r²SCAN's change to the finer mesh in its energy", "charge": -1, "stable_for_fermi_levels_eV": [1.19, 1.35], "net_spin_μB": 0, "structure": "One Li lies between the sites, with 1 N at 1.87 Å, 3 As at 2.36 to 2.52 Å and 5 Ga at 2.72 to 2.94 Å. One N lies 0.76 Å from a 4-fold site of As, with 1 Li at 1.87 Å and 3 Ga at 1.92 to 1.94 Å. One Ga lies between the sites, with 1 N at 1.94 Å, 1 Ga at 2.49 Å, 2 As at 2.63 to 2.64 Å and 1 Li at 3.06 Å. A 4-fold site of Ga is empty, 2.78 Å from the Li, 2.59 Å from the N and 1.39 Å from the Ga.", "energy_eV": {"HSE06": 4271.679}, "of_which_Kumagai_Oba_correction_eV": 0.118, "nearest_atoms": ["Li -1.54 -0.60 0.60", "N -0.81 0.62 -0.62", "Ga 1.11 0.48 -0.48", "Ga -1.60 2.10 0.32", "Ga -1.60 -0.32 -2.10", "As 2.50 -1.71 -0.93", "As 2.50 0.93 1.72", "As -0.04 -1.89 1.89", "Ga 1.54 2.21 -2.21", "As -3.04 -1.98 -0.89", "As -3.04 0.89 1.98", "Ga -1.55 -0.61 3.36", "Ga -1.55 -3.36 0.61", "Ga -4.47 -0.53 0.53"], "next_state_found": {"method": "HSE06, with r²SCAN's change to the finer mesh in its energy", "higher_by_eV": {"HSE06": 0.14}, "net_spin_μB": 0, "structure": "One Ga lies between the sites, with 6 As at 2.56 to 3.27 Å, 1 Li at 2.63 Å and 3 Ga at 2.80 to 2.81 Å. One Li lies 0.84 Å from a 4-fold site of Ga, with 1 N at 1.96 Å, 4 Ga at 2.63 to 3.09 Å and 3 As at 2.86 Å. One N lies 0.35 Å from a 4-fold site of As, with 1 Li at 1.96 Å and 3 Ga at 1.96 Å."}}], "search": {"charges_tried": [-3, -2, -1, 0, 1, 2, 3], "r2SCAN_relaxations_in_the_small_cell": 432, "r2SCAN_relaxations_in_the_main_cell": 28, "HSE06_relaxations": 11}, "host_crystal": {"lattice": "relaxed in r²SCAN", "primitive_cell_Å": ["2.8335 -2.8335 0.0000", "-2.8335 0.0000 -2.8333", "2.8335 2.8335 0.0000"], "atoms_Å": ["Ga 0.0000 0.0000 0.0000", "As 1.4167 -1.4167 -1.4167"], "static_permittivity_in_r2SCAN_xx_yy_zz": [13.6, 13.6, 13.6], "supercells": {"small": {"atoms": 64, "nearest_image_Å": 11.3}, "main": {"atoms": 216, "nearest_image_Å": 17.0, "matrix": [[3, 6, 3], [3, 0, 3], [3, 0, -3]], "k_point": [0.23, -0.23, -0.25]}, "large": {"atoms": 440, "nearest_image_Å": 23.7}}}, "notes_on_the_results": {"notes_with_values_in_HSE06_unless_they_name_another_method": ["N_As–Li_i(-1) has more of the host's atoms off their sites than at +1, so its further carriers may be held by the rearranged host as much as by the defect."]}, "run_times": ["search of many r²SCAN relaxations, four at a time, in the small cell, 10 runs (64 to 65 atoms): 1,612 to 2,324 s each on 16 vCPUs (AMD EPYC).", "r²SCAN relaxation, in the main cell: 72 s on 32 vCPUs (AMD EPYC).", "r²SCAN relaxation, in the main cell, 28 runs: 6 to 20 s each on one H100.", "HSE06 band edges, in the primitive cell (2 atoms): 15 s on 32 vCPUs (AMD EPYC).", "r²SCAN band edges, in the primitive cell, 2 runs (2 atoms): 6 to 25 s each on 32 vCPUs (AMD EPYC).", "HSE06 relaxation, in the main cell, 12 runs: 16 to 66 s each on one H100.", "r²SCAN single point, in the main cell on 2×2×2 k-points: 273 s on 32 vCPUs (AMD EPYC).", "r²SCAN single point, in the main cell on 2×2×2 k-points, 16 runs: 11 to 21 s each on one H100.", "r²SCAN single point, in the main cell, 8 runs: 5 to 8 s each on one H100.", "r²SCAN relaxation, in the large cell, 3 runs: 14 to 24 s each on one H100."]}